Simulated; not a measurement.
{"formula": "Sc2Pd3Zn2", "space_group": "C2/m", "property": "relaxed structure and formation energy", "method": {"name": "r²SCAN", "program": "dft", "known_error": "On alloys and other crystals with few anions or none in our tests, it missed measured formation enthalpies by 0.05 eV per atom and volumes by 1.5% on average. Its competing phases and elements may have used any of our builds. Put on one zero, their energies agreed within 0.13 meV per atom in nine of ten, but about one magnetic run in fifty ended in another state."}, "notes": ["A learned potential took the relaxation's first steps, and DFT finished it. No distortion of lower symmetry was looked for, except any that an order of spins or orbitals brings, so the crystal may be unstable against one.", "The hull is built from a list of measured and predicted phases of these elements, in the same method. Most of those were relaxed by a learned potential and then loosely by DFT, which in a few left the potential's cell as it was.", "In our tests the cohesive energies of 22 transition metals missed by 0.4 eV per atom on average, and a compound carries its elements' errors in proportion.", "The states at the Fermi level are averaged over about 0.1 eV.", "A label such as Pd1 counts that element's sites, in the structure's order.", "The formation energy is relative to hcp Sc (ferromagnetic in r²SCAN, unlike the real metal; the moments lower that metal by about 40 meV per Sc atom), fcc Pd (ferromagnetic in r²SCAN, unlike the real metal; the moments lower that metal by about 10 meV per Pd atom) and hcp Zn.", "Our list of phases has no other structure of this formula, so none was compared."], "values": {"formation_energy_eV_per_atom": -0.736, "energy_above_hull_meV_per_atom": 43, "cohesive_energy_eV_per_atom": 4.06, "band_gap_eV": 0.0, "states_at_fermi_level_per_eV_per_atom": 0.48, "unenhanced_sommerfeld_coefficient_mJ_per_K2_per_mol_of_atoms": 1.13, "density_g_per_cm3": 7.71, "volume_Å3_per_atom": 16.6, "magnetic_order": "none", "dimensions_of_bonding": 3, "is_polar": false, "nearest_neighbours_Å": {"Pd–Zn": 2.54, "Sc–Pd": 2.71}, "neighbours": {"Sc": "7 Pd at 2.71 to 2.86 Å, 4 Zn (2 at 3.01, 1 at 3.02 and 1 at 3.05 Å) and 3 Sc (1 at 3.38 and 2 at 3.44 Å)", "Pd1": "2 Zn at 2.54 Å (180° apart), 6 Sc (4 at 2.85 and 2 at 2.86 Å) and 6 Pd (2 at 3.10 and 4 at 3.18 Å)", "Pd2": "4 Zn (1 at 2.57, 1 at 2.70 and 2 at 2.80 Å), 4 Sc (2 at 2.71, 1 at 2.74 and 1 at 2.81 Å) and 4 Pd (1 at 3.10, 2 at 3.18 and 1 at 3.19 Å)", "Zn": "5 Pd at 2.54 to 2.80 Å, 2 Zn at 2.65 Å and 4 Sc (2 at 3.01, 1 at 3.02 and 1 at 3.05 Å)"}, "lowest_mixture_of_other_formulas": [{"formula": "ScPd2Zn", "space_group": "I4/mmm", "share_of_atoms": 0.571, "formation_energy_eV_per_atom": -0.81, "structure_is_from": "OQMD"}, {"formula": "ScPdZn", "space_group": "Cmcm", "share_of_atoms": 0.429, "formation_energy_eV_per_atom": -0.739, "structure_is_from": "the Materials Project"}], "energy_above_that_mixture_meV_per_atom": 43}, "structure": {"cell": {"a": 7.885, "b": 4.598, "c": 7.501, "beta": 121.28}, "sites": [["Sc", "4i", 0.2519, 0, 0.8306], ["Pd", "2a", 0, 0, 0], ["Pd", "4i", 0.4595, 0, 0.2686], ["Zn", "4i", 0.196, 0, 0.3966]], "relaxed_in": "r²SCAN", "before_relaxation": {"source": "a calculated one from the Alexandria database", "space_group": "C2/m", "cell": {"a": 7.942, "b": 4.63, "c": 7.529, "beta": 120.86}, "sites": [["Sc", "4i", 0.2541, 0, 0.8325], ["Pd", "2a", 0, 0, 0], ["Pd", "4i", 0.4587, 0, 0.27], ["Zn", "4i", 0.1912, 0, 0.3973]]}}, "notes_on_the_results": {"notes": ["No lower state came from starting with parallel or opposed spins."]}, "run_times": {"relaxation_and_ground_state": ["The learned potential PET-MAD, first guess at the structure, which DFT may not use (7 atoms): 16 s on 4 vCPUs (AMD EPYC).", "r²SCAN single point, 8 runs (7 atoms): from 10 s (288 k-points, light settings) to 27 s (288 k-points, spin-polarised, light settings) on 4 vCPUs (AMD EPYC), summing to 2.0 min.", "r²SCAN single point, 5 runs: from 7 s (7 atoms, 768 k-points) to 14 s (14 atoms, 144 k-points, spin-polarised, light settings) on 16 vCPUs (AMD EPYC), summing to 55 s.", "r²SCAN relaxation, 2 runs (7 atoms): 11 s (320 k-points, 5 steps) and 13 s (768 k-points, 4 steps) on 16 vCPUs (AMD EPYC).", "r²SCAN single point with band energies (7 atoms, 360 k-points, bands at 530 k-points): 16 s on 16 vCPUs (AMD EPYC).", "Together these used 34 vCPU-minutes."]}}